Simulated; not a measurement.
{"formula": "YPd6Ga4", "space_group": "P-6m2", "property": "relaxed structure and formation energy", "method": {"name": "r²SCAN", "program": "dft", "known_error": "On alloys and other crystals with few anions or none in our tests, it missed measured formation enthalpies by 0.05 eV per atom and volumes by 1.5% on average. Its competing phases and elements may have used any of our builds. Put on one zero, their energies agreed within 0.13 meV per atom in nine of ten, but about one magnetic run in fifty ended in another state."}, "notes": ["A learned potential took the relaxation's first steps, and DFT finished it. No distortion of lower symmetry was looked for, except any that an order of spins or orbitals brings, so the crystal may be unstable against one.", "The hull is built from a list of measured and predicted phases of these elements, in the same method. Most of those were relaxed by a learned potential and then loosely by DFT, which in a few left the potential's cell as it was.", "In our tests the cohesive energies of 22 transition metals missed by 0.4 eV per atom on average, and a compound carries its elements' errors in proportion.", "The states at the Fermi level are averaged over about 0.1 eV.", "A label such as Pd1 counts that element's sites, in the structure's order.", "The formation energy is relative to hcp Y (ferromagnetic in r²SCAN, unlike the real metal; the moments lower that metal by about 40 meV per Y atom), fcc Pd (ferromagnetic in r²SCAN, unlike the real metal; the moments lower that metal by about 10 meV per Pd atom) and α-Ga.", "Our list of phases has no other structure of this formula, so none was compared."], "structure": {"cell": {"a": 7.288, "c": 3.875}, "sites": [["Y", "1a", 0, 0, 0], ["Pd", "3j", 0.5334, 0.4666, 0], ["Pd", "3k", 0.1979, 0.8021, 0.5], ["Ga", "1c", "1/3", "2/3", 0], ["Ga", "3k", 0.801, 0.199, 0.5]], "relaxed_in": "r²SCAN", "before_relaxation": {"source": "a calculated one from the Alexandria database", "space_group": "P-6m2", "cell": {"a": 7.376, "c": 3.888}, "sites": [["Y", "1a", 0, 0, 0], ["Pd", "3j", 0.5336, 0.4664, 0], ["Pd", "3k", 0.1969, 0.8031, 0.5], ["Ga", "1c", "1/3", "2/3", 0], ["Ga", "3k", 0.8018, 0.1982, 0.5]]}}, "values": {"formation_energy_eV_per_atom": -0.785, "energy_above_hull_meV_per_atom": 0, "cohesive_energy_eV_per_atom": 4.43, "band_gap_eV": 0.0, "states_at_fermi_level_per_eV_per_atom": 0.5, "unenhanced_sommerfeld_coefficient_mJ_per_K2_per_mol_of_atoms": 1.18, "density_g_per_cm3": 9.38, "volume_Å3_per_atom": 16.2, "magnetic_order": "none", "dimensions_of_bonding": 3, "is_polar": false, "nearest_neighbours_Å": {"Pd–Ga": 2.51, "Y–Pd": 3.16}, "neighbours": {"Y": "6 Pd at 3.16 Å and 6 Ga at 3.17 Å", "Pd1": "5 Ga (1 at 2.53 and 4 at 2.57 Å) and 6 Pd (2 at 2.91 and 4 at 2.96 Å)", "Pd2": "4 Ga (2 at 2.51 and 2 at 2.58 Å), 6 Pd at 2.96 Å and 2 Y at 3.16 Å [distorted cuboctahedron]", "Ga1": "9 Pd (3 at 2.53 and 6 at 2.58 Å) [tricapped trigonal prism]", "Ga2": "6 Pd (2 at 2.51 and 4 at 2.57 Å), 2 Ga at 2.94 Å and 2 Y at 3.17 Å"}, "shortest_distances_of_other_pairs_Å": {"Y–Y": 3.87}, "lowest_mixture_of_other_formulas": [{"formula": "YPd3Ga2", "space_group": "P6_3/mmc", "share_of_atoms": 0.545, "formation_energy_eV_per_atom": -0.853, "structure_is_from": "Alexandria"}, {"formula": "Pd2Ga", "space_group": "Pnma", "share_of_atoms": 0.273, "formation_energy_eV_per_atom": -0.645, "structure_is_from": "the Materials Project"}, {"formula": "PdGa", "space_group": "P2_13", "share_of_atoms": 0.182, "formation_energy_eV_per_atom": -0.656, "structure_is_from": "the Materials Project"}], "energy_above_that_mixture_meV_per_atom": -25}, "notes_on_the_results": {"notes": ["The relaxed crystal is itself among the listed phases, one from Alexandria.", "No lower state came from starting with parallel spins."]}, "run_times": {"relaxation_and_ground_state": ["The learned potential PET-MAD, first guess at the structure, which DFT may not use (11 atoms): 11 s on 4 vCPUs (AMD EPYC).", "r²SCAN single point, 3 runs (11 atoms): from 7 s (225 k-points, light settings) to 22 s (225 k-points, spin-polarised, light settings) on 4 vCPUs, summing to 41 s.", "r²SCAN single point (11 atoms, 225 k-points, spin-polarised, light settings): 3 s on one H100 GPU.", "r²SCAN single point (11 atoms, 637 k-points): 7 s on 16 vCPUs (AMD EPYC).", "r²SCAN relaxation, 2 runs (11 atoms, 5 steps): 18 s (250 k-points) and 31 s (637 k-points) on 4 vCPUs.", "r²SCAN single point with band energies (11 atoms, 360 k-points, bands at 128 k-points): 82 s on 4 vCPUs (Intel Xeon Platinum 8488C).", "Together these used 14 vCPU-minutes and 3 s of an H100."]}}